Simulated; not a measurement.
{"formula": "Ba2PdOsO6", "space_group": "C2/m", "property": "orbital make-up of the electronic states", "method": {"name": "r²SCAN, with Löwdin's projections of the states", "program": "our DFT code", "known_error": "In our tests on 61 crystals, our DFT code and VASP agreed within 0.05 eV on a centre and 1 point on a share nine times in ten, but another choice of orbitals often changes a share by 10 to 60% of itself, and typically moves a centre by 0.1 eV, or by 0.3 for an early metal's d and 0.7 for a metal's p."}, "notes": ["Our DFT code projects the states on free atoms' orbitals, made orthogonal by Löwdin's method, and our own script averages over energy, so counts and shares are approximate.", "A shell's centre is the mean energy of the middle 80% of its filled states, over all its element's atoms, and its marks are the means around their 10% and 90% points. Its count includes its share of the bonds, so a formally empty shell has one too.", "What a shell has below the lowest energy that is counted, as in the 2s bands of N, O and F, is left out, so its count can be short.", "Energies are from the Fermi level, and states are counted down to −12 eV, or −17 for Ba 5p. A shell may have gaps between its marks, so its centre is a mean and needn't be a level. Weight in a distant band can pull a mark far out, and the centre too.", "Densities of states are of both spins, and are converged to about 5%, except beside narrow peaks and in dips. Those at the Fermi level are averaged over about 0.1 eV, so beside a steep edge they take in its tail.", "The rest of the states lies in shells that aren't named, such as most elements' outer s, or in no orbital, as between the atoms. Most metals' empty p shells aren't projected on, so their neighbours' counts and shares take in part of that weight.", "The empty d shell of Ba is projected on for the shares, and not for the counts.", "The d shell of Ba is wide enough to take in part of the neighbours' states, so its weight at the Fermi level can be too high.", "These states are calculated without spin–orbit coupling, which would split Ba 5p and Os 5d.", "The remaining notes are on the crystal's structure and ground state.", "Without a U, r²SCAN can turn an insulating oxide or halide with moments into a metal.", "The magnetic orders were compared without spin–orbit coupling, which is strong on Os, and can change which is lowest.", "r²SCAN can give a metal moments that are too large, or that the real one lacks, and can choose the wrong order."], "values": {"filled_shells": {"Ba 5p": {"electrons_per_atom": 5.9, "centre_eV": -11.84, "lower_mark_eV": -12.3, "upper_mark_eV": -10.4}, "Pd 4d": {"electrons_per_atom": 8.5, "centre_eV": -2.76, "lower_mark_eV": -5.9, "upper_mark_eV": -1.1}, "Os 5d": {"electrons_per_atom": 5.1, "centre_eV": -5.21, "lower_mark_eV": -7.5, "upper_mark_eV": -0.4}, "O 2p": {"electrons_per_atom": 5.0, "centre_eV": -3.68, "lower_mark_eV": -6.7, "upper_mark_eV": -1.5}}, "states_at_the_fermi_level_per_eV_per_atom": 0.059, "mean_states_per_eV_per_atom_in_ranges_from_the_fermi_level": {"−1.5 to 0 eV": 0.45, "−0.3 to 0 eV": 0.51, "0 to 0.3 eV": 0.079, "0 to 1.5 eV": 0.27}, "shares_at_the_fermi_level_percent": {"O 2p": 42, "Os 5d": 42, "Pd 4d": 7, "Ba 5d": 4, "the rest": 5}, "states_at_the_fermi_level_per_eV_per_atom_of_its_element": {"Ba 5d": 0.013, "Pd 4d": 0.04, "Os 5d": 0.24, "O 2p": 0.041}}, "structure": {"cell": {"a": 11.032, "b": 5.43, "c": 5.235, "beta": 109.92}, "sites": [["Ba", "4i", 0.2315, 0, 0.7192], ["Pd", "2a", 0, 0, 0], ["Os", "2d", 0, 0.5, 0.5], ["O", "4i", 0.3227, 0, 0.2526], ["O", "8j", 0.0539, 0.2518, 0.3025]], "relaxed_in": "r²SCAN", "starting_structure": "a calculated one from the Alexandria database"}, "ground_state": {"method": "r²SCAN", "program": "our DFT code", "energy_above_hull_meV_per_atom": 47, "magnetic_order": "antiferromagnetic"}, "notes_on_the_results": {"notes": ["Within 1.5 eV of the Fermi level the density of states, per eV and atom and averaged over about 0.1 eV, is highest (1.00) at −1.35 eV. It stays above half of that from −1.58 to −1.02 eV, which reaches beyond those 1.5 eV. Unaveraged, it is under 0.002, as in a gap or a very light band, from about −0.78 to −0.47 eV."]}, "run_times": {"this_property": ["Our DFT code, r²SCAN single point with density of states, 2 runs (20 atoms, 8×8×8 k-mesh, 14×14×14 k-mesh for the density of states, spin-polarised): 7.7 to 11 min each on 16 vCPUs (Intel Xeon).", "Of these, the runs added for the analysis of the shells (methods run: r²SCAN) used 2.9 vCPU-hours.", "Of these, the runs added for the analysis of the Fermi level (methods run: r²SCAN) used 2.0 vCPU-hours.", "A calculation may also rest on runs that weren't added for it."]}}